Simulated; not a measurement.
{"formula": "Zr5AgSb3", "space_group": "P6_3/mcm", "property": "Raman spectrum", "method": {"name": "harmonic modes at Γ, from force constants by perturbation theory in r²SCAN", "program": "The DFT code, with our own scripts for the modes and their symmetries", "known_error": "In our tests on 8 metals, half of 23 measured Raman lines were met within 2.1%, but three were 13 to 15% off."}, "notes": ["Only a few kinds of bond are examined in naming a mode's motion, so it may also stretch others.", "The lines' areas aren't calculated.", "The k-points can move a metal's low modes far: in our tests a denser mesh raised one by half in one metal, and made a large imaginary one real in another.", "The values leave out spin–orbit coupling."], "caution": "Some of these results are doubtful; see the notes after them.", "structure": {"cell": {"a": 8.707, "c": 5.882}, "sites": [["Zr", "4d", "1/3", "2/3", 0], ["Zr", "6g", 0.2789, 0, 0.25], ["Ag", "2b", 0, 0, 0], ["Sb", "6g", 0.6201, 0, 0.25]], "relaxed_in": "r²SCAN", "starting_structure": "a calculated one from the Materials Project"}, "values": {"lines_allowed_by_symmetry": 10, "strongest_line_cm-1": null, "strongest_line_percent_of_area": null, "strongest_line_efficiency_1e-9_per_cm_per_sr": null, "total_efficiency_1e-9_per_cm_per_sr": null, "lines": [{"frequency_cm-1": 92, "symmetry": "E1g", "kinetic_energy_and_motion": "Sb 60%, Zr 40%"}, {"frequency_cm-1": 95, "symmetry": "E2g", "kinetic_energy_and_motion": "Sb 50%, Zr 50%"}, {"frequency_cm-1": 127, "symmetry": "A1g", "kinetic_energy_and_motion": "Sb 70%, Zr 30%"}, {"frequency_cm-1": 130, "symmetry": "E2g", "kinetic_energy_and_motion": "Sb 53%, Zr 47%"}, {"frequency_cm-1": 156, "symmetry": "E1g", "kinetic_energy_and_motion": "Zr 97%"}, {"frequency_cm-1": 165, "symmetry": "E2g", "kinetic_energy_and_motion": "Zr 52%, Sb 48%; stretches Zr–Sb"}, {"frequency_cm-1": 174, "symmetry": "E2g", "kinetic_energy_and_motion": "Zr 82%, Sb 18%"}, {"frequency_cm-1": 180, "symmetry": "E1g", "kinetic_energy_and_motion": "Zr 64%, Sb 36%; stretches Zr–Sb"}, {"frequency_cm-1": 202, "symmetry": "E2g", "kinetic_energy_and_motion": "Zr 69%, Sb 31%; stretches Zr–Sb"}, {"frequency_cm-1": 209, "symmetry": "A1g", "kinetic_energy_and_motion": "Zr 70%, Sb 30%; stretches Zr–Sb"}], "optical_modes_by_where_symmetry_allows_them": {"Raman": "2A1g + 3E1g + 5E2g", "infrared": "3A2u + 5E1u", "neither Raman nor infrared": "3A2g + B1g + 4B1u + 2B2g + 2B2u + 4E2u"}}, "ground_state": {"method": "r²SCAN", "program": "dft", "energy_above_hull_meV_per_atom": 0, "magnetic_order": "none"}, "notes_on_the_results": {"notes": ["In r²SCAN the crystal has no gap, so any laser would be in resonance.", "A separate calculation of its harmonic spectrum, by frozen waves, found no imaginary mode at its own wavevectors."]}, "run_times": {"this_property": ["r²SCAN DFPT Γ-point phonons with their ground state (18 atoms, 324 k-points): 77 min on 16 vCPUs (Intel Xeon)."]}}